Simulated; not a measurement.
{"step": "CH2CH* + O* → C2H2* + OH*", "face": "Ir(211)", "about": "Part of a network of reactions for the thermal atomic layer deposition of Ir on itself. The slab was cut from the crystal at rev-vdW-DF2's lattice (a = 3.859 Å), and is 8.5 Å thick, with its lowest 50% of atoms held. It has (111) terraces three atoms wide, between (100) steps. In rev-vdW-DF2's tests of this slab with Cl, CO and an adatom, a finer k-mesh than the energies' moved an energy of adsorption by up to 0.008 eV (0.4%), a wider cell (where the site was the same) by 0.009 eV (0.5%), and more held layers by 0.02 eV (1.2%), where the percentages are of those energies' mean size.", "method": "Plane-wave PAW DFT in our DFT code. rev-vdW-DF2 made the structures and vibrations, from starts that learned potentials proposed, and r²SCAN+rVV10, optB88-vdW and RPBE are single points on those structures. optB88-vdW is close kin to rev-vdW-DF2, so their agreement shows little, and RPBE has no dispersion, so it binds large fragments too weakly. A star marks what is adsorbed. Each fragment is alone in its cell on a clean face, where a film that grows is crowded and rough. Energies are electronic, with no zero-point energy unless they say so. The slab is Ir72, with its lowest 36 atoms held, in a cell of 1.09 nm² by 25 Å, with a dipole correction. Its k-mesh is 2×2 shifted for structures and 3×3 shifted for energies, which are extrapolated from a Gaussian smearing of 0.2 eV. Each energy had a search for lower electronic states. rev-vdW-DF2's also tested for a magnet, and the other methods have spin only where it found one. Wavenumbers are with the slab held still, so by the reduced mass the stretch of a bond to one of its atoms is too low, by up to about half where that atom is much the lighter. Reactants and products are each at their lowest found, and apart, from runs that aren't among those timed here. Atoms count as bonded within 1.22 times the sum of their covalent radii plus 0.1 Å, and hollows of different stacking aren't told apart.", "search": "The learned potential PET-MAD began 18 scans and 40 guesses with the bonds half made, and refined the lowest, which it also tried at 24 other places. Another learned potential climbed from 32 copies of the lowest tops. DFT tried 2 of the lowest paths, and a lower one may exist. Moves between sites and conformers are taken to be faster than the step. One calculator jumped between all these structures, which is the likely cause of any warning on its trajectory's energy.", "known_errors": ["Against 15 barriers of small molecules on Ru, Rh, Ir and NiAl, derived from measurements (three are those of functionals that match molecular beams, one of them RPBE), the mean absolute error was 0.41 eV (46% of the mean size) in rev-vdW-DF2, 0.50 (55%) in r²SCAN+rVV10, 0.35 (39%) in optB88-vdW and 0.16 (18%) in RPBE. On average rev-vdW-DF2 put the 7 from the gas 0.56 eV (77%) too low, the 5 splittings on the surface 0.29 eV (31%) too low and the 3 recombinations 0.28 eV (22%) too high. In rev-vdW-DF2, 29 differences between them of over 0.2 eV (0.87 on average) were 58% off, and 86% had the right sign. So rev-vdW-DF2 missed our pass mark (0.2 eV and 25%, with differences under 50% off and 85% right in sign). RPBE met it. Trends between faces are barely tested. No measured case had a halogen, a precursor or a large ligand, or was on Mo or a silicide.", "A random 162 steps were searched again on PET-MAD alone, about three times as hard and from another seed. In rev-vdW-DF2 its top was over 0.1 eV lower (about 14% of a typical barrier) in 24, and that much higher in 11. Only 10 of the lower ones were converged saddles that lead to the products, and those were at most 0.5 eV lower.", "As a test of the program alone, VASP made r²SCAN+rVV10 single points on the same structures for 1099 steps of smaller fragments without spin. Its barriers differed from our DFT code's by a mean 0.004 eV (0.6% of their mean size), and by at most 0.03."], "outcome": "The top is a saddle that was converged on DFT's forces, with a negative curvature along its mode. DFT relaxations from its two sides gave the structures before and after it. Those could stop at 0.05 eV/Å, so either may be a shelf and no true minimum.", "top_above_the_reactants_eV": {"rev-vdW-DF2": 1.89, "r²SCAN+rVV10": 2.02, "optB88-vdW": 1.98, "RPBE": 2.32, "range": "0.43 eV, 21% of their mean size (0.13 eV without RPBE)"}, "reaction_energy_eV": {"rev-vdW-DF2": -0.14, "r²SCAN+rVV10": -0.27, "optB88-vdW": -0.01, "RPBE": 0.2, "range": "0.47 eV, 303% of their mean size (0.26 eV without RPBE)", "signs": "differ, but only by RPBE's"}, "rates": {"about": "By transition-state theory, at kT/h over the highest in free energy of the top and the two sides, with no tunnelling, diffusion or count of equivalent paths. Where two fragments meet, a constant is per site, and is to be multiplied by both coverages. The adsorbate's atoms vibrate harmonically on a rigid slab, with imaginary modes and those under 50 cm⁻¹ raised to that, which understates the entropy of what is loosely bound.", "°C": [200, 300, 400], "forward": {"rev-vdW-DF2_zero_point_change_to_the_top_eV": -0.17, "rev-vdW-DF2_prefactor_over_the_top_at_300_°C_per_s": "2.4e+12", "log10_rate_constant_per_s": {"rev-vdW-DF2": [-6.0, -2.7, -0.5], "r²SCAN+rVV10": [-7.4, -3.9, -1.4], "optB88-vdW": [-7.0, -3.6, -1.2], "RPBE": [-10.5, -6.5, -3.7], "range": [4.5, 3.8, 3.2], "range_without_RPBE": [1.4, 1.2, 0.9]}}, "backward": {"rev-vdW-DF2_zero_point_change_to_the_top_eV": -0.17, "rev-vdW-DF2_prefactor_over_the_top_at_300_°C_per_s": "4.6e+12", "log10_rate_constant_per_s": {"rev-vdW-DF2": [-7.2, -3.7, -1.2], "r²SCAN+rVV10": [-10.0, -6.0, -3.2], "optB88-vdW": [-6.8, -3.4, -1.0], "RPBE": [-8.2, -4.5, -1.9], "range": [3.2, 2.6, 2.2], "range_without_RPBE": [3.2, 2.6, 2.2]}}}, "in_rev-vdW-DF2": {"apart": {"CH2CH*": "C to 2 Ir; C to 1 Ir", "O*": "O to 2 Ir", "C2H2*": "C to 2 Ir (×2)", "OH*": "O to 2 Ir"}, "along_the_path": {"before": {"eV_against_the_top_on_the_structures_mesh": -1.06, "parting_C3–H4_Å": 1.1, "forming_H4–O6_Å": 2.65, "bonded": "C to 2 Ir; C to 1 Ir; O to 2 Ir"}, "top": {"eV_against_the_top_on_the_structures_mesh": 0.0, "parting_C3–H4_Å": 1.42, "forming_H4–O6_Å": 1.25, "bonded": "C to 2 Ir; C to 1 Ir; O to 2 Ir"}, "after": {"eV_against_the_top_on_the_structures_mesh": -1.09, "parting_C3–H4_Å": 3.27, "forming_H4–O6_Å": 0.98, "bonded": "C to 2 Ir (×2); O to 2 Ir"}}, "at_the_top": {"bonds_to_the_slab_Å": {"C1–Ir(s)": [2.1, 2.14], "C3–Ir(s)": [2.07], "O6–Ir(s)": [2.0, 2.05]}, "own_bonds_Å": {"C1–H2": 1.1, "C1–C3": 1.43, "C3–H5": 1.1, "H4–O6": 1.25}, "bader_charge_e": -0.82, "bader_charges_e": {"C1": -0.23, "H2": 0.07, "C3": -0.27, "H4": 0.38, "H5": 0.07, "O6": -0.85}, "work_function_eV": {"clean": 5.53, "with_it": 5.34}, "d_band_centre_of_the_bonded_atoms_when_clean_eV": -2.12, "largest_move_of_a_slab_atom_Å": 0.13, "wavenumbers_cm-1": "1619i 226 263 300 360 372 491 558 587 752 806 939 1076 1151 1155 1249 2953 2967", "structure_Å": "C1 0.00 0.00 0.60; H2 0.21 -0.87 1.23; C3 -0.76 1.12 1.05; H4 -1.99 0.42 1.18; H5 -0.65 1.54 2.06; O6 -2.86 -0.47 1.25; Ir(s) -0.84 -0.29 -1.34; Ir(s) 1.60 0.59 -0.63; Ir(s) -0.57 2.36 -0.60; Ir(s) -2.30 -2.06 0.08; Ir(s) -4.45 -0.23 0.07"}}, "run_times": ["a search for a fragment's poses with the learned potential PET-MAD (77 atoms): 294 s on 16 vCPUs (Intel Xeon).", "a search for a step's saddles with the learned potential PET-MAD (78 atoms): 1,431 s on 16 vCPUs (AMD EPYC).", "rev-vdW-DF2 search for a saddle and its ends in our DFT code, with the learned potential PET-MAD choosing the steps (78 atoms): 1,694 s on 16 vCPUs (Intel Xeon).", "rev-vdW-DF2 relaxation of a slab in our DFT code (72 atoms): 37 s on 16 vCPUs (AMD EPYC).", "rev-vdW-DF2 single point on a slab in our DFT code, with a search for lower electronic states, 3 runs (72 to 78 atoms): 23 to 393 s each on 16 vCPUs (AMD EPYC).", "r²SCAN+rVV10 single point on a slab in our DFT code, with a search for lower electronic states, 2 runs (72 to 78 atoms): 120 to 167 s each on 16 vCPUs (AMD EPYC).", "optB88-vdW single point on a slab in our DFT code, with a search for lower electronic states, 2 runs (72 to 78 atoms): 48 to 85 s each on 16 vCPUs (AMD EPYC, Intel Xeon).", "RPBE single point on a slab in our DFT code, with a search for lower electronic states, 2 runs (72 to 78 atoms): 37 to 149 s each on 16 vCPUs (AMD EPYC, Intel Xeon).", "searches for saddles and their ends with a learned potential, and not DFT (78 atoms): 9 s on one shared H100.", "rev-vdW-DF2 force constants of an adsorbate by finite differences in our DFT code (78 atoms): 1,023 s on 16 vCPUs (Intel Xeon)."]}